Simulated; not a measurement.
{"formula": "Er2Co2Al", "space_group": "Immm", "property": "magnetic moments under pressure", "method": {"name": "r²SCAN, from cells of slightly less and more volume with the shape and atoms relaxed, at 0 K", "program": "our DFT code", "known_error": "In our tests of r²SCAN on three strongly magnetic metals, the net moment's fall with pressure was within 12% of the measured one in two of them, but three times too small in YFe₂, and in 29 crystals whose d ln m/d ln V was 1 or more, another meta-GGA found no magnetic order in half, and typically differed by a factor of two in the rest; none of those tests used our PAW files with 4f in the core."}, "notes": ["The remaining notes are on the crystal's structure and ground state.", "Er is calculated as trivalent, with its 4f electrons held in the core, so their moment and levels are left out. Its PAW file is pslibrary's, regenerated with an added f projector that was set by agreement with VASP.", "r²SCAN puts the magnetic metals Cr, Fe and Co too low in energy beside many of their compounds, so one that has been made can seem unstable, most of all where that element is among its competing phases.", "r²SCAN can give a metal moments that are too large, or that the real one lacks, and can choose the wrong order."], "structure": {"cell": {"a": 4.087, "b": 5.299, "c": 8.328}, "sites": [["Er", "4i", 0, 0, 0.2945], ["Co", "4g", 0, 0.2858, 0], ["Al", "2b", 0, 0.5, 0.5]], "relaxed_in": "r²SCAN", "starting_structure": "a calculated one from the Open Quantum Materials Database"}, "values": {"log_moment_slope_with_log_volume": 3.54, "hydrostatic_bulk_modulus_GPa": 88.4}, "ground_state": {"method": "r²SCAN", "program": "our DFT code", "energy_above_hull_meV_per_atom": 5, "magnetic_order_without_4f_moments": "antiferromagnetic"}, "notes_on_the_results": {"notes": ["With 2% less and more volume (steps of 0.02 in ln V), and the shape and atoms relaxed, in the same magnetic order, the pressure changes by +1.87 and −1.67 GPa, which is a bulk modulus of 88.4 GPa. Each 1% of volume changes a by 0.16%, b by 0.27% and c by 0.57%.", "The integral of the spin density's size, which is 0.62 μB per atom, changes by −7.02% when squeezed and by +7.13% when stretched, so d ln m/d ln V is 3.54."]}, "run_times": {"this_property": ["Our DFT code, r²SCAN relaxation in a fixed cell, 9 runs (10 atoms, 486 k-points, spin-polarised): from 38 s (1 step) to 76 s (4 steps) on 16 vCPUs (AMD EPYC), summing to 8.5 min."]}}